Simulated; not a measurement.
{"formula": "CuCrSnS4", "space_group": "Imma", "property": "surface energy and band edges", "of": {"face": "(1 1 0)", "termination": "half a plane of Cu, with S at 1.17 Å beneath it as cut"}, "method": {"name": "r²SCAN on a slab, with HSE06 for the band edges that are marked so", "program": "dft", "known_error": "Magnets with a gap are untested, and on ten faces of other crystals ionisation energies were on average 0.8 eV too low in r²SCAN and 0.4 eV off in HSE06, and up to 1.7 and 1.1 too low."}, "notes": ["The slab was started in the crystal's magnetic order, and no other was tried at the face.", "The moments are sizes, for each element's outermost atoms, however deep those lie. Each is within a sphere whose radius is about 0.4 of its atom's shortest bond, so a change in that bond at the face changes the value by that alone.", "The cut leaves half of one plane on each side, and a face that ends in a whole plane can have very different values.", "The cut breaks 3.9 Cr–S (2.44 Å), 3.9 Cu–S (2.30 Å) and 3.9 Sn–S (2.56 Å) bonds per nm², for the two new faces together.", "The slab's atoms weren't shaken in DFT, so any distortion that orders the orbitals at the face may have been missed. In our tests with a U on six faces whose ions have a choice of orbitals, shaking lowered two surface energies, by 12 and 23%.", "The slab is bare and stoichiometric. A learned potential (PET-OMat) chose its cut and starting positions, from which r²SCAN relaxed it, with its middle held. A reconstruction may have been missed.", "The values leave out spin–orbit coupling.", "The remaining notes are on the crystal's structure and ground state.", "r²SCAN can choose the wrong magnetic order, or give one to a crystal that really has none."], "caution": "Some of these results are doubtful; see the notes after them.", "structure": {"cell": {"a": 7.147, "b": 7.283, "c": 10.155}, "sites": [["Cu", "4e", 0, 0.25, 0.6331], ["Cr", "4c", 0.25, 0.25, 0.25], ["Sn", "4a", 0, 0, 0], ["S", "8h", 0, 0.0213, 0.25], ["S", "8i", 0.2487, 0.25, 0.4891]], "relaxed_in": "r²SCAN", "starting_structure": "a calculated one from the Materials Project", "slab": {"atoms": 112, "thickness_A": 20.4, "surface_cell": {"a": 10.15, "b": 10.2, "gamma": 90.0}}}, "values": {"surface_energy_J_per_m2": 0.59, "ionisation_energy_eV": 5.53, "electron_affinity_eV": 4.83, "ionisation_energy_hse06_eV": 6.02, "electron_affinity_hse06_eV": 4.75, "gap_at_face_eV": 0.7, "tensile_surface_stress_averaged_over_directions_N_per_m": 0.3, "outer_atoms_move_out_from_slab_middle_A": {"Cu": -0.97}, "moment_within_spheres_of_topmost_atoms_μB": {"Cr": 2.68}, "their_moment_within_spheres_in_the_crystal_μB": {"Cr": 2.76}}, "ground_state": {"method": "r²SCAN", "program": "dft", "energy_above_hull_meV_per_atom": 0, "magnetic_order": "antiferromagnetic"}, "notes_on_the_results": {"notes": ["Relaxing moves Cu atoms by up to 1.0 Å, so the values are of a face that has rearranged, and may no longer end as it was cut.", "Another cut of this face, which the learned potential puts about as low or lower, wasn't calculated to the end or failed a check.", "The remaining notes are on the crystal's structure and ground state.", "Without a U, the gap in r²SCAN of a compound with moments on an open d shell can be several times too narrow."]}, "run_times": {"this_property": ["The learned potential PET-OMat, first guess at the structure, which DFT may not use (28 atoms): 14 s on 4 vCPUs (Intel Xeon).", "The learned potential PET-OMat, screening and relaxations of candidate slabs, 4 runs: from 2.0 min (at most 96 atoms, 1 face) to 4.7 min (at most 197 atoms, 5 faces) on 16 vCPUs, summing to 13 min.", "r²SCAN single point, 18 runs (spin-polarised): from 19 s (28 atoms, 72 k-points) to 17 min (84 atoms, 64 k-points, cell with vacuum) on 16 vCPUs, summing to 63 min.", "r²SCAN single point (56 atoms, 40 k-points, spin-polarised, cell with vacuum): 7 s on one H100 GPU.", "r²SCAN single point (28 atoms, 63 k-points, spin-polarised): 1.7 min on 4 vCPUs (Intel Xeon Platinum 8375C).", "r²SCAN single point (112 atoms, 36 k-points, spin-polarised, cell with vacuum): 9.8 min on 32 vCPUs (Intel Xeon).", "r²SCAN relaxation in a fixed cell, 6 runs (spin-polarised, cell with vacuum): from 57 s (56 atoms, 16 k-points, 5 steps) to 7.5 min (84 atoms, 16 k-points, 5 steps) on 16 vCPUs, summing to 27 min.", "r²SCAN relaxation in a fixed cell (56 atoms, 18 k-points, spin-polarised, cell with vacuum, 4 steps): 7 s on one H100 GPU.", "HSE06 single point with band energies (28 atoms, 18 k-points, bands at 2 k-points, spin-polarised): 86 s on 32 vCPUs (Intel Xeon).", "r²SCAN single point with band energies (28 atoms, 18 k-points, bands at 1 k-point, spin-polarised): 45 s on 4 vCPUs (Intel Xeon).", "r²SCAN single point with band energies, 3 runs (spin-polarised): from 16 s (28 atoms, 32 k-points, bands at 1 k-point) to 14 min (112 atoms, 9 k-points, bands at 14 k-points, cell with vacuum) on 16 vCPUs, summing to 17 min.", "HSE06 single point, 3 runs (spin-polarised, cell with vacuum): from 18 min (56 atoms, 9 k-points) to 30 min (84 atoms, 4 k-points) on 16 vCPUs (Intel Xeon), summing to 71 min.", "Together these used 57 vCPU-hours and 14 s of an H100.", "These runs were for 5 cuts of its faces together."]}}